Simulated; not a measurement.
{"formula": "C16H28N6O16U2", "space_group": "P-1", "property": "relaxed structure and formation energy", "method": {"name": "r²SCAN+rVV10", "program": "dft", "known_error": "On molecular and organic crystals with hydrogen in our tests, none with a Hubbard U, it put 14 formation energies 0.1 eV per atom below their measured enthalpies, and made volumes 5% too small, on average. Its competing phases and elements may have used any of our builds. Put on one zero, their energies agreed within 0.13 meV per atom in nine of ten, but about one magnetic run in fifty ended in another state."}, "notes": ["The values with spin–orbit coupling rest on a further run, with no atom moved. All the others leave it out. With Pa to Cm we haven't tested the coupling's effect on the formation energy against measurement, and it can differ much between functionals and between programs.", "The hull is built from a list of measured and predicted phases of these elements, in the same method. Most of those were relaxed by a learned potential and then loosely by DFT, which in a few left the potential's cell as it was.", "In our tests the cohesive energies of Th to Cm missed by up to 1 eV per atom.", "The formation energy leaves out zero-point energy, which matters with so much hydrogen, and in our tests those of compounds rich in N–H bonds lay 0.06 to 0.19 eV per atom below their measured enthalpies.", "The cohesive energy is relative to free atoms, and not to free molecules.", "An organic compound can lie far above the hull and still keep, since its bonds change only over high barriers.", "The groups are judged by their atoms' distances, and leave out bonds to metals.", "A label such as N1 counts that element's sites, in the structure's order.", "The formation energy is relative to N₂ molecules, H₂ molecules, α-U, graphite and O₂ molecules.", "Our list of phases has no other structure of this formula, so none was compared.", "Uranium has no stable isotope, so this crystal is radioactive.", "In a crystal of molecules, the gap in r²SCAN+rVV10 was typically 35 to 45% narrower than by G₀W₀ in our tests.", "With spin–orbit coupling a gap in r²SCAN+rVV10 is usually too narrow, so it needn't be nearer the real one than the gap without."], "structure": {"cell": {"a": 8.69, "b": 8.647, "c": 9.474, "alpha": 68.29, "beta": 81.19, "gamma": 69.05}, "sites": [["N", "2i", -0.0046, 0.3159, 0.0188], ["N", "2i", 0.1244, 0.8529, 0.3063], ["N", "2i", 0.3949, 0.2384, 0.4039], ["H", "2i", 0.0434, 0.2121, 0.3719], ["H", "2i", 0.0823, 0.5873, 0.6089], ["H", "2i", 0.1206, 0.8928, 0.1911], ["H", "2i", 0.1891, 0.8807, 0.6034], ["H", "2i", 0.1795, 0.4583, 0.354], ["H", "2i", 0.2757, 0.9743, 0.3453], ["H", "2i", 0.3119, 0.6646, 0.6183], ["H", "2i", 0.3039, 0.6137, 0.1334], ["H", "2i", 0.3292, 0.47, 0.4539], ["H", "2i", 0.3768, 0.7554, 0.3533], ["H", "2i", 0.3865, 0.1482, 0.5085], ["H", "2i", 0.4002, 0.3475, 0.071], ["H", "2i", 0.4023, 0.6584, 0.8981], ["H", "2i", 0.4876, 0.553, 0.2271], ["U", "2i", 0.2747, 0.1207, 0.8643], ["C", "2i", 0.0116, 0.793, 0.398], ["C", "2i", 0.0586, 0.7297, 0.5607], ["C", "2i", 0.2135, 0.7784, 0.554], ["C", "2i", 0.262, 0.8443, 0.3834], ["C", "2i", 0.3116, 0.4276, 0.3641], ["C", "2i", 0.394, 0.5046, 0.2111], ["C", "2i", 0.4752, 0.3493, 0.1531], ["C", "2i", 0.4864, 0.191, 0.2926], ["O", "2i", 0.0105, 0.6748, 0.1176], ["O", "2i", 0.1228, 0.6116, 0.9152], ["O", "2i", 0.1159, 0.2131, 0.6428], ["O", "2i", 0.1347, 0.2246, 0.0813], ["O", "2i", 0.1974, 0.9401, 0.9612], ["O", "2i", 0.337, 0.3091, 0.7593], ["O", "2i", 0.4299, 0.9667, 0.6928], ["O", "2i", 0.4562, 0.0399, 0.0548]], "relaxed_in": "r²SCAN+rVV10", "before_relaxation": {"source": "a measured one from the Crystallography Open Database", "space_group": "P-1", "cell": {"a": 8.783, "b": 8.899, "c": 9.587, "alpha": 68.24, "beta": 81.3, "gamma": 68.96}, "sites": [["N", "2i", 0.0015, 0.3112, 0.0142], ["N", "2i", 0.1174, 0.8525, 0.3046], ["N", "2i", 0.3984, 0.2323, 0.4011], ["H", "2i", 0.0329, 0.2118, 0.385], ["H", "2i", 0.0754, 0.6051, 0.6004], ["H", "2i", 0.1093, 0.8951, 0.2062], ["H", "2i", 0.1906, 0.8626, 0.5933], ["H", "2i", 0.1972, 0.4477, 0.3484], ["H", "2i", 0.27, 0.9524, 0.3536], ["H", "2i", 0.2993, 0.6703, 0.6025], ["H", "2i", 0.3175, 0.5869, 0.1408], ["H", "2i", 0.3312, 0.4593, 0.4384], ["H", "2i", 0.358, 0.7579, 0.3574], ["H", "2i", 0.3891, 0.1587, 0.4908], ["H", "2i", 0.4101, 0.3478, 0.0774], ["H", "2i", 0.4121, 0.661, 0.8886], ["H", "2i", 0.4816, 0.5345, 0.2284], ["U", "2i", 0.2806, 0.1167, 0.8656], ["C", "2i", 0.0058, 0.7954, 0.395], ["C", "2i", 0.0538, 0.7302, 0.5552], ["C", "2i", 0.2105, 0.7736, 0.5478], ["C", "2i", 0.2558, 0.8392, 0.3818], ["C", "2i", 0.3155, 0.4175, 0.361], ["C", "2i", 0.3983, 0.4916, 0.2126], ["C", "2i", 0.4778, 0.341, 0.1547], ["C", "2i", 0.4871, 0.1859, 0.2925], ["O", "2i", 0.0044, 0.6836, 0.1196], ["O", "2i", 0.115, 0.6159, 0.9222], ["O", "2i", 0.1227, 0.2055, 0.6446], ["O", "2i", 0.1403, 0.2235, 0.0771], ["O", "2i", 0.2044, 0.9431, 0.9613], ["O", "2i", 0.3427, 0.2975, 0.7616], ["O", "2i", 0.4319, 0.9683, 0.6932], ["O", "2i", 0.4546, 0.0419, 0.0555]]}}, "values": {"formation_energy_eV_per_atom": -0.666, "energy_above_hull_meV_per_atom": 290, "cohesive_energy_eV_per_atom": 4.71, "band_gap_eV": 2.02, "gap_is_direct": true, "least_direct_gap_eV": 2.02, "density_g_per_cm3": 2.79, "volume_Å3_per_atom": 9.08, "magnetic_order": "none", "formation_energy_with_spin_orbit_eV_per_atom": -0.669, "band_gap_with_spin_orbit_eV": 1.83, "least_direct_gap_with_spin_orbit_eV": 1.83, "covalent_groups_of_non_metals_per_formula_unit": {"NO3": 2, "C4H7NO": 4, "O2": 1}, "dimensions_of_bonding": 0, "is_polar": false, "nearest_neighbours_Å": {"N–H": 1.02, "H–C": 1.09, "N–O": 1.21, "C–O": 1.25, "O–O": 1.43, "U–O": 1.79}, "neighbours": {"N1": "3 O (1 at 1.21, 1 at 1.27 and 1 at 1.28 Å)", "N2 and N3": "1 H at 1.02 Å and 2 C at 1.32 to 1.46 Å (C–N–C 114 to 115°)", "H1, H2, H4, H5, H6, H7, H8, H9, H10, H12, H13 and H14": "1 C at 1.09 to 1.10 Å", "H3": "1 N at 1.02 Å, facing 1 O at 2.11 Å (N–H···O 161°)", "H11": "1 N at 1.02 Å, facing 1 O at 1.84 Å (N–H···O 165°)", "U": "8 O (2 at 1.79 to 1.80 and 6 at 2.32 to 2.52 Å, the nearest two 175° apart)", "C1 and C8": "1 O at 1.25 to 1.26 Å, 1 N at 1.32 Å (O–C–N 123 to 126°) and 1 C at 1.50 Å", "C2, C3, C6 and C7": "2 H at 1.09 to 1.10 Å (106 to 108° apart) and 2 C at 1.50 to 1.55 Å (C–C–C 104 to 106°)", "C4 and C5": "2 H at 1.09 Å (107 to 108° apart), 1 N at 1.46 Å and 1 C at 1.54 to 1.55 Å (N–C–C 103 to 104°)", "O1 and O4": "1 N at 1.27 to 1.28 Å and 1 U at 2.50 to 2.52 Å", "O2": "1 N at 1.21 Å", "O3 and O7": "1 C at 1.25 to 1.26 Å and 1 U at 2.41 to 2.42 Å", "O5 and O6": "1 U at 1.79 to 1.80 Å", "O8": "1 O at 1.43 Å and 2 U at 2.32 and 2.33 Å"}, "lowest_mixture_of_other_formulas": [{"formula": "(NH4)2CO3·H2O", "space_group": "Pnma", "share_of_atoms": 0.542, "formation_energy_eV_per_atom": -0.855, "structure_is_from": "OQMD"}, {"formula": "C", "share_of_atoms": 0.186}, {"formula": "(NH4)4UO2(CO3)3", "space_group": "C2/c", "share_of_atoms": 0.172, "formation_energy_eV_per_atom": -1.171, "structure_is_from": "the Materials Project"}, {"formula": "UO2", "space_group": "Cmce", "share_of_atoms": 0.073, "formation_energy_eV_per_atom": -3.712, "structure_is_from": "our own calculations"}, {"formula": "NH4CH2O2N", "space_group": "Ibam", "share_of_atoms": 0.027, "formation_energy_eV_per_atom": -0.731, "structure_is_from": "the Materials Project"}], "energy_above_that_mixture_meV_per_atom": 290}, "measured": ["Measured at 173 K: a = 8.783 Å, b = 8.899 Å, c = 9.587 Å, α = 68.24°, β = 81.30° and γ = 68.96° (Takao and Ikeda, Acta Crystallographica E, 2010; COD 2225943). The relaxed volume is 4.9% smaller. In the measured cell, the relaxed fractional coordinates put every atom but H within 0.11 Å of its measured place, and every H within 0.22 Å. A measured place of H is often rough, above all where it was found with X-rays, which hardly see H and put it too near the atom that it is bonded to."], "notes_on_the_results": {"notes": ["DFT reaches this structure both by itself and after a learned potential has taken the relaxation's first steps. No distortion of lower symmetry was looked for, except any that an order of spins or orbitals brings, so the crystal may be unstable against one.", "Through its 3 O, N1 shares an edge with 1 U. Through its 8 O, U shares edges with 1 N and 1 U. That count leaves out C.", "The strongest bonds, judged by their lengths, form separate U₂C₁₆O₁₆N₆H₂₈ groups, and the shortest contact between those is H–O at 1.84 Å. Between atoms other than H it is N–O at 2.84 Å.", "No moments survive from a start with parallel spins.", "The band gap is direct, at the zone-boundary point k = (0, 0, 0.5). The valence bands are as high at the zone-boundary point k = (0.5, 0.5, 0.5), to within 0.01 eV. Here k is in the reciprocal axes of the conventional cell."]}, "run_times": {"relaxation_and_ground_state": ["The learned potential PET-OMat, first guess at the structure, which DFT may not use (68 atoms): 52 s on 4 vCPUs (AMD EPYC).", "r²SCAN+rVV10 single point, 3 runs (68 atoms): from 13 s (12 k-points) to 35 s (18 k-points, spin-polarised) on 16 vCPUs, summing to 64 s.", "r²SCAN+rVV10 relaxation, unconverged (68 atoms, 18 k-points, 30 steps): 8.8 min on 16 vCPUs (AMD EPYC).", "r²SCAN+rVV10 relaxation, 4 runs (68 atoms): from 38 s (18 k-points, 2 steps) to 4.5 min (12 k-points, 11 steps) on 16 vCPUs, summing to 12 min.", "r²SCAN+rVV10 single point with band energies, 2 runs (68 atoms, 18 k-points): 14 s (bands at 29 k-points) and 30 s (bands at 97 k-points) on 16 vCPUs (AMD EPYC).", "r²SCAN+rVV10+SOC single point with band energies, 2 runs (68 atoms, 12 k-points): 39 s (bands at 15 k-points) and 48 s (with a search for the band edges over many further k-points) on 16 vCPUs.", "Together these used 6.4 vCPU-hours."]}}